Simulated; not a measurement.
{"formula": "C12H7Br3O", "space_group": "P-1", "property": "refractive index and optical absorption", "method": {"name": "r²SCAN+rVV10 by independent particles, moved to HSE06's gap, without excitons, local fields, phonons or spin–orbit coupling", "program": "dft", "known_error": "In our tests on three crystals of molecules or rare-gas atoms the refractive index was 6 to 9% too high, partly because their relaxed cells are denser than the measured ones."}, "notes": ["Local fields, which are strong in a molecule or a molecular ion, would lower the index most along its bonds, and can halve the birefringence, though they hardly changed a carbonate's.", "The onsets rest on HSE06's gap, which is too narrow in such crystals, and leave out excitons, which lower a real edge and so take back much of that error, or reverse it. In our two tests, that gap lay 0.3 and 0.4 eV above the measured edge of absorption.", "Coordinates of k are in the reciprocal axes of the conventional cell.", "The remaining notes are on the crystal's structure and ground state.", "In a crystal of molecules, the gap in r²SCAN+rVV10 was typically 35 to 45% narrower than by G₀W₀ in our tests."], "structure": {"cell": {"a": 5.962, "b": 9.826, "c": 11.244, "alpha": 109.13, "beta": 100.95, "gamma": 99.01}, "sites": [["C", "2i", 0.0123, 0.2838, 0.0626], ["C", "2i", 0.0388, 0.8761, 0.5921], ["C", "2i", 0.059, 0.1985, 0.9487], ["C", "2i", 0.0336, 0.2773, 0.4573], ["C", "2i", 0.0618, 0.8103, 0.1738], ["C", "2i", 0.0877, 0.0416, 0.3321], ["C", "2i", 0.1604, 0.6384, 0.9482], ["C", "2i", 0.231, 0.348, 0.4325], ["C", "2i", 0.2344, 0.7302, 0.1795], ["C", "2i", 0.2847, 0.6433, 0.0676], ["C", "2i", 0.2875, 0.1095, 0.308], ["C", "2i", 0.3583, 0.2636, 0.3589], ["H", "2i", 0.0651, 0.6583, 0.4839], ["H", "2i", 0.1059, 0.2873, 0.1564], ["H", "2i", 0.192, 0.9329, 0.5738], ["H", "2i", 0.285, 0.4679, 0.4698], ["H", "2i", 0.3857, 0.044, 0.2497], ["H", "2i", 0.4211, 0.5836, 0.0751], ["H", "2i", 0.5129, 0.3165, 0.3389], ["O", "2i", 0.006, 0.8891, 0.2841], ["Br", "2i", 0.2356, 0.5243, 0.7955], ["Br", "2i", 0.2868, 0.0861, 0.9582], ["Br", "2i", 0.4087, 0.7443, 0.3435]], "relaxed_in": "r²SCAN+rVV10", "starting_structure": "a measured one from the Crystallography Open Database"}, "values": {"refractive_index_at_long_wavelengths": 1.83, "electronic_permittivity": 3.35, "refractive_index_at_589_nm": 1.88, "refractive_index_at_589_nm_by_polarisation": {"at 47° from b": 1.73, "at 37° from c": 1.87, "at 49° from a": 2.02}, "birefringence_at_long_wavelengths": 0.265, "birefringence_at_589_nm": 0.294, "abbe_number": 24, "onset_of_direct_absorption_at_1_per_μm_eV": 4.5, "onset_above_band_gap_eV": 0.07, "onset_of_direct_absorption_at_10_per_μm_eV": 4.87, "direct_absorption_at_589_nm_per_μm": 0, "efficiency_of_an_ideal_solar_cell_0.5_μm_thick_by_direct_absorption_percent": 0.0}, "ground_state": {"method": "r²SCAN+rVV10", "program": "dft", "energy_above_hull_meV_per_atom": 254, "magnetic_order": "none"}, "notes_on_the_results": {"notes": ["Every transition is moved up by 0.90 eV, which makes the least direct gap 4.48 eV, as in HSE06. The band gap in HSE06 is 4.43 eV, and without phonons nothing is absorbed between the two.", "The transition across r²SCAN+rVV10's least direct gap, at a point near k = (0.33, −0.25, 0.25), is weak: its Kane energy 2|p|²/m is 0.08 eV, as a mean over polarisations. The first transition at that point whose mean Kane energy is 1 eV or more lies 0.98 eV higher.", "Some polarisation reaches 1 per μm at 4.48 eV, and at 4.63 eV all of them do, a spread of 0.15 eV. The first polarisation lies at 20° from c and the last at 48° from b, 81° apart.", "Up to 11 eV, the mean ε₂, smoothed by 0.1 eV, has a peak of 5.3 at 5.6 eV.", "The remaining notes are on the crystal's structure and ground state.", "Its volume ends 7% smaller than in the measured structure from which it began. The calculation leaves out thermal and zero-point expansion."]}, "run_times": {"this_property": ["HSE06 single point with band energies (46 atoms, 12 k-points, bands at 6 k-points): 23 s on 32 vCPUs (AMD EPYC).", "r²SCAN+rVV10 single point with independent-particle optics (46 atoms, 40 k-points, 20-point k-mesh for the optics, 212 bands, k·p interpolation between the k-points): 47 s on 16 vCPUs (AMD EPYC).", "r²SCAN+rVV10 single point with independent-particle optics (46 atoms, 40 k-points, 1 k-point for the optics, 77 empty bands): 33 s on 16 vCPUs (AMD EPYC).", "Together these used 34 vCPU-minutes."]}}